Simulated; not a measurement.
{"formula": "MnSn2", "space_group": "I4/mcm", "property": "relaxed structure and ground state", "method": {"name": "rev-vdW-DF2", "program": "VASP 6.6.1", "in_general": "The crystal is relaxed with density functional theory in VASP, a plane-wave PAW code, using rev-vdW-DF2, a nonlocal van der Waals functional, with spin. DFT starts from a learned potential's guess (PET-MAD or PET-OMat) where that lies near the starting structure, and from the starting structure too where the guess goes far. A few collinear magnetic orders are tried wherever a moment survives, and the relaxation keeps the starting symmetry unless such an order lowers it. All this is at 0 K, for perfectly ordered crystals, without zero-point energy, spin–orbit coupling or a Hubbard U. VASP gives the energies, forces and stresses, and our own optimiser moves the atoms and the cell, with the stress corrected for the finite cutoff.", "caveats": ["This functional's exchange is a GGA's, which makes a magnetic insulator's gap far too narrow, or closes it. In our test rev-vdW-DF2 gave NiCl₂ 1.0 eV, where HSE06 gave 4.2."]}, "notes": ["This functional's exchange is a GGA's, which makes a magnetic insulator's gap far too narrow, or closes it. In our test rev-vdW-DF2 gave NiCl₂ 1.0 eV, where HSE06 gave 4.2."], "structure": {"cell": {"a": 6.616, "c": 5.391}, "sites": [["Mn", "4a", 0, 0, 0.25], ["Sn", "8h", 0.1632, 0.6632, 0]], "relaxed_in": "rev-vdW-DF2", "starting_structure": "a measured one from the Crystallography Open Database", "before_relaxation": {"space_group": "I4/mcm", "cell": {"a": 6.644, "c": 5.421}, "sites": [["Mn", "4a", 0, 0, 0.25], ["Sn", "8h", 0.1614, 0.6614, 0]]}}, "values": {"volume_Å3_per_atom": 19.67, "density_g_per_cm3": 8.23, "formation_energy_eV_per_atom": 0.0, "band_gap_eV": 0.0, "magnetic_order": "antiferromagnetic", "net_spin_moment_μB_per_formula_unit": 0.0, "largest_atomic_spin_moment_μB": 2.57}, "measured": ["Measured at 157 K: a = 6.644 Å and c = 5.421 Å (Dong and DiSalvo, Acta Crystallographica E, 2005; COD 2207460). The relaxed volume is 1.4% smaller. In the measured cell, the relaxed fractional coordinates put every atom within 0.02 Å of its measured place."], "notes_on_the_results": {"notes": ["Relaxed MnSn₂: space group I4/mcm, 6 atoms in the primitive cell, 19.67 Å³ per atom, 8.23 g/cm³", "Neighbours: Mn has 2 Mn at 2.70 Å and 8 Sn at 2.82 Å. Sn has 4 Mn at 2.82 Å and 11 Sn at 3.05 to 3.50 Å.", "Formation energy: 0.000 eV per atom, from antiferromagnetic γ-Mn (space group I4/mmm, not its usual form) and grey Sn (space group Fd-3m).", "Magnetism: antiferromagnetic, with no net moment. Spins are parallel out to 2.70 Å, and opposed in half of the Mn–Mn pairs at 4.68 Å and in 2/5 at 5.40 Å. The spins form alternating (110) layers, 4.7 Å apart. The moments within atomic spheres, whose radii are about 0.4 of each atom's shortest bond and so grow with it, are Mn ±2.57; Sn ±0.07 and 0.00 μB.", "This is the lowest state found from 15 collinear starts. On the structure relaxed from parallel spins, rougher runs with fewer k-points give the states these energies in meV per Mn, by the share of Mn–Mn pairs that are opposed: parallel, 0; this order (none at 2.70 Å and half at 4.66 Å), +5.2; half at 2.70 Å and all at 4.66 Å, +16.5; half at 2.70 Å and half at 4.66 Å, +61; all at 2.70 Å and all at 4.66 Å, +122. With each relaxed and with the full k-points, this state lies 7.6 meV per Mn below parallel spins. The list leaves out further states, from +85 up.", "This order strains the crystal by up to 0.3%, which is averaged out in the structure above.", "Band gap (rev-vdW-DF2): none, so it is a metal. The density of states at the Fermi level, averaged over about 0.1 eV, is 0.62 per eV per atom."]}, "run_times": {"this_calculation": ["VASP, rev-vdW-DF2 single point, 22 runs: from 39 s (6 atoms, 45 k-points, spin-polarised, light settings) to 8.9 min (12 atoms, 216 k-points, spin-polarised) on 16 vCPUs, summing to 59 min.", "VASP, rev-vdW-DF2 single point, 3 runs (24 atoms, spin-polarised): from 5.4 min (64 k-points, light settings) to 16 min (108 k-points) on 32 vCPUs, summing to 30 min.", "The learned potential PET-OMat, finite-difference Hessian to precondition DFT's relaxation, 4 runs: from 8 s (12 atoms) to 11 s (6 atoms) on 4 vCPUs (AMD EPYC), summing to 35 s.", "VASP, rev-vdW-DF2 relaxation, 3 runs (spin-polarised): from 4.2 min (6 atoms, 192 k-points, 4 steps) to 14 min (12 atoms, 180 k-points, 3 steps) on 16 vCPUs, summing to 26 min.", "VASP, rev-vdW-DF2 relaxation (24 atoms, 75 k-points, spin-polarised, 5 steps): 48 min on 32 vCPUs (Intel Xeon).", "VASP, rev-vdW-DF2 single point with band energies (12 atoms, 216 k-points, bands at 109 k-points, spin-polarised): 21 min on 16 vCPUs (AMD EPYC).", "Together these used 70 vCPU-hours."]}}